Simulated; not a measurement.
{"formula": "Hf6Ga2B", "space_group": "P-62m", "property": "plasma frequency and Fermi velocity", "method": {"name": "r²SCAN", "program": "The DFT code and BoltzTraP2 26.3.1", "known_error": "In our tests on 28 metals, its plasma frequencies missed the measured ones by 13% in the median and were mostly too high, most of all in the magnets Fe and FeSn, at 1.7 and 2.6 times the measured."}, "notes": ["BoltzTraP2 interpolated the bands from 120 irreducible k-points. The sums over the Fermi surface are at 300 K, without spin–orbit coupling. The plasma frequency is Drude's, unscreened. All electrons are taken to have one mean free path λ, which isn't calculated. Correlations that make electrons heavier are left out."], "values": {"plasma_frequency_eV": 3.35, "rms_fermi_velocity_1e5_m_per_s": 3.33, "resistivity_times_mean_free_path_1e-16_ohm_m2": 15.6, "lowest_plasma_frequency_eV": 1.86, "highest_plasma_frequency_eV": 5.18, "resistivity_times_mean_free_path_along_best_axis_1e-16_ohm_m2": 6.94, "resistivity_times_mean_free_path_along_worst_axis_1e-16_ohm_m2": 41.7}, "structure": {"cell": {"a": 7.474, "c": 3.449}, "sites": [["Hf", "3f", 0.2362, 0, 0], ["Hf", "3g", 0.5983, 0, 0.5], ["Ga", "2c", "1/3", "2/3", 0], ["B", "1b", 0, 0, 0.5]], "relaxed_in": "r²SCAN", "starting_structure": "a calculated one from the Open Quantum Materials Database"}, "ground_state": {"method": "r²SCAN", "program": "dft", "energy_above_hull_meV_per_atom": 27, "magnetic_order": "none"}, "notes_on_the_results": {"notes": ["The plasma frequency is 1.86 eV in the ab plane and 5.18 along c, with a root mean square of 3.35.", "The resistivity times λ is 41.7 × 10⁻¹⁶ Ω m² in the ab plane and 6.94 along c, with a harmonic mean of 15.6."]}, "run_times": {"this_property": ["r²SCAN single point with band energies, 2 runs (9 atoms, 324 k-points): 85 s (bands at 64 k-points) and 1.8 min (bands at 120 k-points) on 4 vCPUs (Intel Xeon).", "r²SCAN single point with band energies (9 atoms, 324 k-points, bands at 320 k-points): 40 s on 16 vCPUs (Intel Xeon).", "BoltzTraP2, band interpolation and Boltzmann transport, 2 runs (9 atoms, 7 bands): 4 s (64 irreducible k-points) and 4 s (120 irreducible k-points) on 4 vCPUs (AMD EPYC).", "Together these used 24 vCPU-minutes."]}}